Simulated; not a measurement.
{"formula": "Sc8Al", "space_group": "I4/mmm", "property": "relaxed structure and formation energy", "method": {"name": "r²SCAN", "program": "dft", "known_error": "On alloys and other crystals with few anions or none in our tests, it missed measured formation enthalpies by 0.05 eV per atom and volumes by 1.5% on average. Its competing phases and elements may have used any of our builds. Put on one zero, their energies agreed within 0.13 meV per atom in nine of ten, but about one magnetic run in fifty ended in another state."}, "notes": ["A learned potential took the relaxation's first steps, and DFT finished it. No distortion of lower symmetry was looked for, except any that an order of spins or orbitals brings, so the crystal may be unstable against one.", "The hull is built from a list of measured and predicted phases of these elements, in the same method. Most of those were relaxed by a learned potential and then loosely by DFT, which in a few left the potential's cell as it was.", "In our tests the cohesive energies of 22 transition metals missed by 0.4 eV per atom on average, and a compound carries its elements' errors in proportion.", "The states at the Fermi level are averaged over about 0.1 eV.", "A label such as Sc1 counts that element's sites, in the structure's order.", "The formation energy is relative to hcp Sc (ferromagnetic in r²SCAN, unlike the real metal; the moments lower that metal by about 40 meV per Sc atom) and fcc Al.", "Our list of phases has no other structure of this formula, so none was compared.", "r²SCAN can give a metal moments that are too large, or that the real one lacks, and can choose the wrong order."], "caution": "Some of these results are doubtful; see the notes after them.", "structure": {"cell": {"a": 9.778, "c": 4.48}, "sites": [["Sc", "8h", 0.3423, 0.3423, 0], ["Sc", "8i", 0.3267, 0, 0], ["Al", "2a", 0, 0, 0]], "relaxed_in": "r²SCAN", "before_relaxation": {"source": "a calculated one from the Alexandria database", "space_group": "I4/mmm", "cell": {"a": 9.69, "c": 4.47}, "sites": [["Sc", "8h", 0.3397, 0.3397, 0], ["Sc", "8i", 0.3327, 0, 0], ["Al", "2a", 0, 0, 0]]}}, "values": {"formation_energy_eV_per_atom": -0.052, "energy_above_hull_meV_per_atom": 79, "cohesive_energy_eV_per_atom": 4.03, "band_gap_eV": 0.0, "states_at_fermi_level_per_eV_per_atom": 1.02, "unenhanced_sommerfeld_coefficient_mJ_per_K2_per_mol_of_atoms": 2.4, "density_g_per_cm3": 3.0, "volume_Å3_per_atom": 23.8, "magnetic_order": "antiferromagnetic", "kind_of_order_is_decided_in_this_method": false, "net_moment_μB_per_formula_unit": 0.0, "dimensions_of_bonding": 3, "is_polar": false, "nearest_neighbours_Å": {"Sc–Sc": 3.08, "Sc–Al": 3.13}, "neighbours": {"Sc1": "10 Sc at 3.08 to 3.40 Å and 2 Al at 3.13 Å [cuboctahedron]", "Sc2": "11 Sc at 3.18 to 3.39 Å and 1 Al at 3.19 Å [cuboctahedron]", "Al": "12 Sc (8 at 3.13 and 4 at 3.19 Å) [cuboctahedron]"}, "lowest_mixture_of_other_formulas": [{"formula": "Sc", "share_of_atoms": 0.556}, {"formula": "Sc3Al", "space_group": "P6_3/mmc", "share_of_atoms": 0.444, "formation_energy_eV_per_atom": -0.295, "structure_is_from": "the Materials Project"}], "energy_above_that_mixture_meV_per_atom": 79}, "notes_on_the_results": {"notes": ["The relaxed crystal is itself among the listed phases, one from Alexandria.", "The magnetic order is undecided, since the lowest states are too close to rank with confidence."]}, "run_times": {"relaxation_and_ground_state": ["The learned potential PET-MAD, first guess at the structure, which DFT may not use (9 atoms): 8 s on 4 vCPUs (AMD EPYC).", "r²SCAN single point, 17 runs (9 atoms): from 9 s (192 k-points, light settings) to 55 s (192 k-points, spin-polarised, light settings) on 4 vCPUs (AMD EPYC), summing to 9.0 min.", "r²SCAN single point, 15 runs (spin-polarised): from 6 s (18 atoms, 96 k-points, light settings) to 93 s (36 atoms, 160 k-points) on 16 vCPUs (AMD EPYC), summing to 5.5 min.", "r²SCAN relaxation, 3 runs (spin-polarised): from 14 s (9 atoms, 180 k-points, 4 steps) to 45 s (36 atoms, 54 k-points, 6 steps) on 16 vCPUs (AMD EPYC), summing to 77 s.", "r²SCAN single point, 2 runs (9 atoms, 192 k-points, spin-polarised, light settings): 3.2 to 4.3 min each on 4 vCPUs (AMD EPYC).", "r²SCAN single point, 3 runs (9 atoms, 192 k-points, spin-polarised, light settings): 2.1 to 2.4 min each on 16 vCPUs (AMD EPYC), summing to 6.9 min.", "r²SCAN single point with band energies (18 atoms, 320 k-points, bands at 84 k-points, spin-polarised): 41 s on 16 vCPUs (AMD EPYC).", "Together these used 4.9 vCPU-hours."]}}